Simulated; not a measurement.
{"step": "NiCp2* → Ni(cyclo[CCHCHCHCH])(Cp)* + H*", "abbreviations": {"Cp": "cyclopentadienyl, C5H5"}, "face": "NiSi(111)", "about": "Part of a network of reactions for the thermal atomic layer deposition of NiSi on itself. The slab was cut from the crystal at rev-vdW-DF2's lattice (a = 5.156, b = 3.364, c = 5.600 Å), and is 8.2 Å thick, with its lowest 57% of atoms held and Ni and Si outermost. In rev-vdW-DF2 it had the lowest surface energy, by only 1 to 3%, of 39 endings of 9 low-index faces that aren't polar, each in its smallest cell, at chemical potentials midway between those of the film's equilibria with its two neighbouring solids. In rev-vdW-DF2's tests of this slab with Cl, CO and an adatom, a finer k-mesh than the energies' moved an energy of adsorption by up to 0.01 eV (0.8%), a wider cell (where the site was the same) by 0.009 eV (0.7%), and more held layers by 0.03 eV (2.3%), where the percentages are of those energies' mean size.", "method": "Plane-wave PAW DFT in our DFT code. rev-vdW-DF2 made the structures and vibrations, from starts that learned potentials proposed, and r²SCAN+rVV10, optB88-vdW and RPBE are single points on those structures. optB88-vdW is close kin to rev-vdW-DF2, so their agreement shows little, and RPBE has no dispersion, so it binds large fragments too weakly. A star marks what is adsorbed. Each fragment is alone in its cell on a clean face, where a film that grows is crowded and rough. Energies are electronic, with no zero-point energy unless they say so. The slab is Ni56Si64, with its lowest 68 atoms held, in a cell of 1.54 nm² by 27.5 Å, with a dipole correction. Its k-mesh is 2×2 shifted for structures and 3×3 shifted for energies, which are extrapolated from a Gaussian smearing of 0.2 eV. Each energy had a search for lower electronic states. rev-vdW-DF2's also tested for a magnet, and the other methods have spin only where it found one. Wavenumbers are with the slab held still, so by the reduced mass the stretch of a bond to one of its atoms is too low, by up to about half where that atom is much the lighter. Reactants and products are each at their lowest found, and apart, from runs that aren't among those timed here. For a metal complex that any cycle doses, a whole silane, H2, O2, O3 and N2O, that is only among the forms in which it lands from the gas. Free molecules and solids were relaxed in rev-vdW-DF2 too, in cells and meshes of their own, and each method has one cutoff for them and the slab. Atoms count as bonded within 1.22 times the sum of their covalent radii plus 0.1 Å, and hollows of different stacking aren't told apart.", "search": "The learned potential PET-MAD began 18 scans and 40 guesses with the bonds half made, and refined the lowest, which it also tried at 24 other places. Another learned potential climbed from 32 copies of the lowest tops. DFT tried 2 of the lowest paths, and a lower one may exist. Moves between sites and conformers are taken to be faster than the step. One calculator jumped between all these structures, which is the likely cause of any warning on its trajectory's energy.", "known_errors": ["Against 15 barriers of small molecules on Ru, Rh, Ir and NiAl, derived from measurements (three are those of functionals that match molecular beams, one of them RPBE), the mean absolute error was 0.41 eV (46% of the mean size) in rev-vdW-DF2, 0.50 (55%) in r²SCAN+rVV10, 0.35 (39%) in optB88-vdW and 0.16 (18%) in RPBE. On average rev-vdW-DF2 put the 7 from the gas 0.56 eV (77%) too low, the 5 splittings on the surface 0.29 eV (31%) too low and the 3 recombinations 0.28 eV (22%) too high. In rev-vdW-DF2, 29 differences between them of over 0.2 eV (0.87 on average) were 58% off, and 86% had the right sign. So rev-vdW-DF2 missed our pass mark (0.2 eV and 25%, with differences under 50% off and 85% right in sign). RPBE met it. Trends between faces are barely tested. No measured case had a halogen, a precursor or a large ligand, or was on Mo or a silicide.", "In all 26 whole reactions that were checked against tabulated enthalpies (of metal halides, carbonyls and RuO₄), all four methods put the way from the gaseous precursor to the film too far uphill, by a mean 1.6 to 1.9 eV a molecule (47% to 57% of the mean size). Their spread doesn't show this error, and how it's shared among the steps is unknown.", "A random 162 steps were searched again on PET-MAD alone, about three times as hard and from another seed. In rev-vdW-DF2 its top was over 0.1 eV lower (about 14% of a typical barrier) in 24, and that much higher in 11. Only 10 of the lower ones were converged saddles that lead to the products, and those were at most 0.5 eV lower.", "As a test of the program alone, VASP made r²SCAN+rVV10 single points on the same structures for 1099 steps of smaller fragments without spin. Its barriers differed from our DFT code's by a mean 0.004 eV (0.6% of their mean size), and by at most 0.03."], "outcome": "The top is a saddle that was converged on DFT's forces, with a negative curvature along its mode. DFT relaxations from its two sides gave the structures before and after it. Those could stop at 0.05 eV/Å, so either may be a shelf and no true minimum.", "top_above_the_reactants_eV": {"rev-vdW-DF2": 0.97, "r²SCAN+rVV10": 0.92, "optB88-vdW": 0.99, "RPBE": 1.13, "range": "0.21 eV, 21% of their mean size (0.07 eV without RPBE)"}, "top_above_the_free_molecule_eV": {"rev-vdW-DF2": -0.93, "r²SCAN+rVV10": -0.85, "optB88-vdW": -0.92, "RPBE": 0.46, "range": "1.39 eV, 176% of their mean size (0.08 eV without RPBE)", "signs": "differ, but only by RPBE's"}, "reaction_energy_eV": {"rev-vdW-DF2": -1.8, "r²SCAN+rVV10": -1.97, "optB88-vdW": -1.86, "RPBE": -1.19, "range": "0.78 eV, 46% of their mean size (0.17 eV without RPBE)", "signs": "agree"}, "rates": {"about": "By transition-state theory, at kT/h over the highest in free energy of the top and the two sides, with no tunnelling, diffusion or count of equivalent paths. Where two fragments meet, a constant is per site, and is to be multiplied by both coverages. The adsorbate's atoms vibrate harmonically on a rigid slab, with imaginary modes and those under 50 cm⁻¹ raised to that, which understates the entropy of what is loosely bound.", "°C": [200, 300, 400], "forward": {"rev-vdW-DF2_zero_point_change_to_the_top_eV": -0.16, "rev-vdW-DF2_prefactor_over_the_top_at_300_°C_per_s": "5.1e+12", "log10_rate_constant_per_s": {"rev-vdW-DF2": [4.0, 5.6, 6.7], "r²SCAN+rVV10": [4.6, 6.1, 7.1], "optB88-vdW": [3.8, 5.4, 6.6], "RPBE": [2.3, 4.2, 5.5], "range": [2.3, 1.9, 1.6], "range_without_RPBE": [0.8, 0.7, 0.5]}}, "backward": {"rev-vdW-DF2_zero_point_change_to_the_top_eV": -0.01, "rev-vdW-DF2_prefactor_over_the_top_at_300_°C_per_s": "8.3e+12", "log10_rate_constant_per_s": {"rev-vdW-DF2": [-16.5, -11.3, -7.7], "r²SCAN+rVV10": [-17.7, -12.4, -8.6], "optB88-vdW": [-17.3, -12.1, -8.4], "RPBE": [-11.7, -7.4, -4.4], "range": [6.0, 5.0, 4.2], "range_without_RPBE": [1.2, 1.1, 0.9]}}, "from_the_gas": {"about": "Of an ideal gas that is trapped at every collision, and then either leaves or takes this step, on 15 sites a nm².", "collisions_per_site_and_s_at_10_Pa": [5900.0, 5300.0, 4900.0], "log10_chance_per_collision": {"rev-vdW-DF2": [0.0, 0.0, 0.0], "r²SCAN+rVV10": [0.0, 0.0, 0.0], "optB88-vdW": [0.0, 0.0, 0.0], "RPBE": [-10.1, -9.3, -8.7], "range": [10.1, 9.3, 8.7], "range_without_RPBE": [0.0, 0.0, 0.0]}}}, "in_rev-vdW-DF2": {"apart": {"NiCp2*": "C to 1 Si (×2)", "Ni(cyclo[CCHCHCHCH])(Cp)*": "Ni to 3 Si; C to 1 Si (×3)", "H*": "H to 1 Si"}, "along_the_path": {"before": {"eV_against_the_top_on_the_structures_mesh": -0.32, "parting_C8–H9_Å": 1.13, "bonded": "C to 1 Si (×2)"}, "top": {"eV_against_the_top_on_the_structures_mesh": 0.0, "parting_C8–H9_Å": 1.59, "bonded": "C to 1 Si (×2); H to 1 Si"}, "after": {"eV_against_the_top_on_the_structures_mesh": -0.41, "parting_C8–H9_Å": 2.64, "bonded": "C to 1 Si (×2); H to 1 Si"}}, "at_the_top": {"bonds_to_the_slab_Å": {"C6–Si(s)": [1.98], "C8–Si(s)": [1.9], "H9–Si(s)": [1.61]}, "own_bonds_Å": {"Ni1–C2": 1.93, "Ni1–C4": 2.04, "C2–C4": 1.43, "C4–C6": 1.5, "C6–C8": 1.51, "Ni1–C10": 2.03, "C2–C10": 1.44, "C8–C10": 1.45, "Ni1–C12": 2.07, "Ni1–C14": 2.13, "C12–C14": 1.45, "Ni1–C16": 2.16, "C14–C16": 1.41, "Ni1–C18": 2.08, "C16–C18": 1.44, "Ni1–C20": 2.1, "C12–C20": 1.42, "C18–C20": 1.43}, "bader_charge_e": -1.33, "bader_charges_e": {"Ni1": 0.59, "C2": -0.1, "C4": -0.1, "C6": -0.54, "C8": -0.64, "C10": -0.09, "C12": -0.12, "C14": -0.1, "C16": -0.09, "C18": -0.12, "C20": -0.11}, "work_function_eV": {"clean": 4.92, "with_it": 4.06}, "largest_move_of_a_slab_atom_Å": 0.3, "wavenumbers_cm-1": "694i 41 45 56 78 99 127 159 253 271 281 310 325 376 390 468 566 578 583 610 715 759 780 790 806 811 813 818 824 856 876 887 893 931 970 977 1005 1021 1033 1039 1052 1067 1108 1139 1174 1241 1273 1313 1321 1333 1362 1390 1425 1462 2845 3096 3103 3115 3120 3123 3136 3142 3155", "structure_Å": "Ni1 0.00 0.00 3.75; C2 -0.57 -1.84 3.70; H3 -0.87 -2.32 4.63; C4 0.73 -1.80 3.12; H5 1.63 -2.23 3.57; C6 0.64 -1.45 1.66; H7 1.27 -0.56 1.41; C8 -0.80 -1.05 1.49; H9 -1.55 -2.38 1.02; C10 -1.42 -1.10 2.80; H11 -2.48 -0.91 2.96; C12 -0.31 2.05 3.63; H13 -0.95 2.50 2.87; C14 -0.72 1.61 4.94; H15 -1.73 1.69 5.35; C16 0.40 1.05 5.59; H17 0.42 0.61 6.58; C18 1.51 1.11 4.67; H19 2.51 0.74 4.86; C20 1.08 1.78 3.48; H21 1.69 2.00 2.61; Si(s) 1.29 -2.36 0.03; Si(s) -1.26 -0.30 -0.20; Si(s) -1.78 -3.24 -0.32"}}, "notes": ["NiCp2* is taken as it lands from the gas, with no full bond from its Ni to the slab. A form with one may be much lower, and may be the one in which it lands on another face.", "Whatever has over nine atoms other than H is in a wider cell than the rest. Each energy is taken against its own cell's clean slab."], "run_times": ["a search for a fragment's poses with the learned potential PET-MAD (141 atoms): 1,757 s on 16 vCPUs (AMD EPYC).", "a search for a step's saddles with the learned potential PET-MAD (141 atoms): 2,102 s on 16 vCPUs (AMD EPYC).", "rev-vdW-DF2 search for a saddle and its ends in our DFT code, with the learned potential PET-MAD choosing the steps (141 atoms): 3,090 s on 16 vCPUs (AMD EPYC).", "rev-vdW-DF2 relaxation of a slab in our DFT code (120 atoms): 55 s on 16 vCPUs (AMD EPYC).", "rev-vdW-DF2 single point on a slab in our DFT code, with a search for lower electronic states, 2 runs (120 atoms): 36 to 471 s each on 16 vCPUs (AMD EPYC).", "r²SCAN+rVV10 single point on a slab in our DFT code, with a search for lower electronic states, 2 runs (120 to 141 atoms): 214 to 363 s each on 16 vCPUs (AMD EPYC).", "optB88-vdW single point on a slab in our DFT code, with a search for lower electronic states, 2 runs (120 to 141 atoms): 69 to 156 s each on 16 vCPUs (AMD EPYC).", "RPBE single point on a slab in our DFT code, with a search for lower electronic states, 2 runs (120 to 141 atoms): 54 to 97 s each on 16 vCPUs (AMD EPYC).", "searches for saddles and their ends with a learned potential, and not DFT (141 atoms): 13 s on one shared H100.", "rev-vdW-DF2 single point on a slab in our DFT code, with a search for lower electronic states (141 atoms): 322 s on 32 vCPUs (AMD EPYC).", "rev-vdW-DF2 force constants of an adsorbate by finite differences in our DFT code, 4 runs (141 atoms): 1,981 to 2,644 s each on 16 vCPUs (AMD EPYC)."]}